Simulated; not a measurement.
{"formula": "Rb2CeBr4Cl2", "space_group": "C2/m", "property": "spin–orbit splittings at the band edges", "method": {"name": "r²SCAN with spin–orbit coupling", "program": "dft", "known_error": "In our tests on 11 semiconductors with no atom heavier than tellurium, r²SCAN's split-off energies were typically 5% under the measured ones (in Carrier and Wei, arXiv:cond-mat/0403409), while its gaps are usually too narrow, and its spin splittings have had only one test against measurement (Sakano et al., arXiv:1205.3005)."}, "notes": ["The bands, and so the gap, were made self-consistent with spin–orbit coupling, with no atom moved.", "The crystal has an inversion, which with time reversal keeps every level twofold, so no band's spins are split.", "Coordinates of k are in the reciprocal axes of the conventional cell.", "The remaining notes are on the crystal's structure and ground state.", "The gap of a halide in r²SCAN+rVV10 is typically 25 to 35% too narrow, by our tests."], "values": {"r²SCAN_gap_without_the_coupling_eV": 1.45, "r²SCAN_gap_with_the_coupling_eV": 1.35, "valence_top_at": "Γ", "conduction_bottom_at": "zone-boundary point k = (1, 0, 0)", "valence_spin_splitting_meV": 0, "valence_spin_splitting_coefficient_α_eV_Å": 0, "conduction_spin_splitting_meV": 0, "conduction_spin_splitting_coefficient_α_eV_Å": 0}, "structure": {"cell": {"a": 12.725, "b": 7.667, "c": 6.165, "beta": 95.27}, "sites": [["Rb", "4i", 0.3384, 0, 0.7243], ["Ce", "2a", 0, 0, 0], ["Br", "8j", 0.0981, 0.2605, 0.7773], ["Cl", "4i", 0.1606, 0, 0.2911]], "relaxed_in": "r²SCAN+rVV10", "starting_structure": "a calculated one from the Alexandria database"}, "ground_state": {"method": "r²SCAN+rVV10", "program": "dft", "energy_above_hull_meV_per_atom": 4, "magnetic_order": "none"}, "notes_on_the_results": {"notes": ["Without the coupling, neither edge is a threefold level that lies clear of the other bands, so no split-off energy is given."]}, "run_times": {"this_property": ["r²SCAN single point, 2 runs (9 atoms): 5 s (30 k-points) and 9 s (126 k-points) on 4 vCPUs (AMD EPYC).", "r²SCAN single point with band energies, 2 runs (9 atoms, 30 k-points): 8 s (bands at 31 k-points) and 11 s (bands at 78 k-points) on 4 vCPUs (AMD EPYC).", "r²SCAN+SOC single point with band energies (9 atoms, 30 k-points, with a search for the band edges over many further k-points): 11 s on 16 vCPUs (AMD EPYC).", "Together these used 5.1 vCPU-minutes."]}}